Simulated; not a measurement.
{"formula": "RbNa2NpO5", "space_group": "Immm", "property": "relaxed structure and formation energy", "method": {"name": "r²SCAN", "program": "dft", "known_error": "On compounds of Pa to Cm in our tests, with or without rVV10, it missed over 50 measured formation enthalpies by 0.07 to 0.08 eV per atom and 147 volumes by 2.2% on average."}, "notes": ["A learned potential took the relaxation's first steps, and DFT finished it. No distortion of lower symmetry was looked for, except any that an order of spins or orbitals brings, so the crystal may be unstable against one.", "The values with spin–orbit coupling rest on a further run, with no atom moved. All the others leave it out. With Pa to Cm we haven't tested the coupling's effect on the formation energy against measurement, and it can differ much between functionals and between programs.", "The hull is built from a list of measured and predicted phases of these elements, in the same method. Most of those were relaxed by a learned potential and then loosely by DFT, which in a few left the potential's cell as it was.", "In our tests the cohesive energies of Th to Cm missed by up to 1 eV per atom.", "A label such as O1 counts that element's sites, in the structure's order.", "The formation energy is relative to bcc Rb, bcc Na, α-Np and O₂ molecules.", "Our list of phases has no other structure of this formula, so none was compared.", "Neptunium has no stable isotope, so this crystal is radioactive.", "Where empty 5f levels set the gap, that in r²SCAN can be far narrower than a hybrid functional's, and we haven't tested it against measurement.", "With spin–orbit coupling a gap in r²SCAN is usually too narrow, so it needn't be nearer the real one than the gap without."], "caution": "Some of these results are doubtful; see the notes after them.", "structure": {"cell": {"a": 4.369, "b": 6.09, "c": 10.736}, "sites": [["Rb", "2a", 0, 0, 0], ["Na", "4j", 0.5, 0, 0.275], ["Np", "2c", 0.5, 0.5, 0], ["O", "2d", 0.5, 0, 0.5], ["O", "8l", 0, 0.2206, 0.3705]], "relaxed_in": "r²SCAN", "before_relaxation": {"source": "a calculated one from the Alexandria database", "space_group": "Immm", "cell": {"a": 4.386, "b": 6.185, "c": 10.941}, "sites": [["Rb", "2a", 0, 0, 0], ["Na", "4j", 0.5, 0, 0.274], ["Np", "2c", 0.5, 0.5, 0], ["O", "2d", 0.5, 0, 0.5], ["O", "8l", 0, 0.2201, 0.3716]]}}, "values": {"formation_energy_eV_per_atom": -2.382, "energy_above_hull_meV_per_atom": 35, "cohesive_energy_eV_per_atom": 4.77, "band_gap_eV": 1.32, "gap_is_direct": false, "least_direct_gap_eV": 1.37, "density_g_per_cm3": 5.21, "volume_Å3_per_atom": 15.87, "magnetic_order": "none", "formation_energy_with_spin_orbit_eV_per_atom": -2.422, "band_gap_with_spin_orbit_eV": 0.95, "least_direct_gap_with_spin_orbit_eV": 1.05, "dimensions_of_bonding": 3, "is_polar": false, "nearest_neighbours_Å": {"Np–O": 1.93, "Na–O": 2.31, "Rb–O": 3.05}, "neighbours": {"Rb": "10 O (2 at 3.05 and 8 at 3.10 Å)", "Na": "7 O (2 at 2.31, 1 at 2.42 and 4 at 2.76 Å)", "Np": "6 O (4 at 1.93 and 2 at 2.18 Å) [NpO₆ octahedron, uneven bonds]", "O1": "2 Np at 2.18 Å (180° apart), 2 Na at 2.42 Å and 2 Rb at 3.05 Å", "O2": "1 Np at 1.93 Å, 3 Na (1 at 2.31 and 2 at 2.76 Å) and 2 Rb at 3.10 Å"}, "shortest_distances_of_other_pairs_Å": {"Na–Np": 3.26, "Rb–Na": 3.67, "Rb–Np": 3.75, "Na–Na": 3.79}, "lowest_mixture_of_other_formulas": [{"formula": "Na5NpO6", "space_group": "C2/m", "share_of_atoms": 0.476, "formation_energy_eV_per_atom": -2.271, "structure_is_from": "the Materials Project"}, {"formula": "Rb4NaNp3O12", "space_group": "Im-3m", "share_of_atoms": 0.476, "formation_energy_eV_per_atom": -2.71, "structure_is_from": "Alexandria"}, {"formula": "RbO2", "space_group": "Immm", "share_of_atoms": 0.048, "formation_energy_eV_per_atom": -0.936, "structure_is_by_analogy": true}], "energy_above_that_mixture_meV_per_atom": 35}, "notes_on_the_results": {"notes": ["In a separate calculation of its elastic constants at 0 K, a strain lowered the structure's energy, so it came out mechanically unstable. These values are for it undistorted.", "Through its 7 O, Na shares faces with 2 Np, edges with 6 Na, and corners with 1 Na and 2 Np. Through its 6 O, Np shares faces with 4 Na, and corners with 4 Na and 2 Np (Np–O–Np 180°). That count leaves out Rb.", "No moments survive from a start with parallel spins.", "The band gap is indirect, from Γ to the zone-boundary point k = (0.5, 0, 0.5). The least direct gap lies at Γ. Here k is in the reciprocal axes of the conventional cell."]}, "run_times": {"relaxation_and_ground_state": ["The learned potential PET-OMat, first guess at the structure, which DFT may not use (9 atoms): 8 s on 4 vCPUs (AMD EPYC).", "r²SCAN single point, 3 runs (9 atoms): from 5 s (48 k-points) to 26 s (72 k-points, spin-polarised) on 4 vCPUs (Intel Xeon), summing to 48 s.", "r²SCAN single point (9 atoms, 72 k-points, spin-polarised): 36 s on 16 vCPUs (Intel Xeon).", "r²SCAN relaxation (9 atoms, 72 k-points, 6 steps): 27 s on 4 vCPUs (Intel Xeon).", "r²SCAN single point with band energies, 2 runs (9 atoms, 72 k-points): 10 s (bands at 19 k-points) and 16 s (bands at 96 k-points) on 4 vCPUs (Intel Xeon).", "r²SCAN+SOC single point with band energies (9 atoms, 48 k-points, bands at 10 k-points): 43 s on 4 vCPUs (Intel Xeon).", "r²SCAN+SOC single point with band energies (9 atoms, 48 k-points, with a search for the band edges over many further k-points): 40 s on 16 vCPUs (Intel Xeon).", "Together these used 30 vCPU-minutes."]}}